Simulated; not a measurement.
{"formula": "BaZnOS", "space_group": "Cmcm", "property": "relaxed structure and ground state", "method": {"name": "BLYP", "program": "dft", "in_general": "The crystal is relaxed with density functional theory in a plane-wave PAW code, using BLYP, a GGA functional, with spin. DFT starts from a learned potential's guess (PET-MAD or PET-OMat) where that lies near the starting structure, and from the starting structure too where the guess goes far. A few collinear magnetic orders are tried wherever a moment survives, and the relaxation keeps the starting symmetry unless such an order lowers it. All this is at 0 K, for perfectly ordered crystals, without zero-point energy, spin–orbit coupling, a Hubbard U or long-range dispersion forces."}, "structure": {"cell": {"a": 4.034, "b": 13.328, "c": 6.274}, "sites": [["Ba", "4c", 0, 0.3912, 0.25], ["Zn", "4c", 0, 0.0958, 0.25], ["O", "4a", 0, 0, 0], ["S", "4c", 0, 0.6909, 0.25]], "relaxed_in": "BLYP", "starting_structure": "a measured one from the Crystallography Open Database", "before_relaxation": {"space_group": "Cmcm", "cell": {"a": 3.962, "b": 12.854, "c": 6.117}, "sites": [["Ba", "4c", 0, 0.3921, 0.25], ["Zn", "4c", 0, 0.0978, 0.25], ["O", "4a", 0, 0, 0], ["S", "4c", 0, 0.6939, 0.25]]}}, "values": {"volume_Å3_per_atom": 21.09, "density_g_per_cm3": 4.94, "formation_energy_eV_per_atom": -1.872, "band_gap_eV": 2.12, "least_direct_gap_eV": 2.12, "magnetic_order": "none"}, "measured": ["Measured at 240 K: a = 3.962 Å, b = 12.854 Å and c = 6.117 Å (Broadley et al., Inorganic Chemistry, 2005; COD 4310117). The relaxed volume is 8.3% larger. In the measured cell, the relaxed fractional coordinates put every atom within 0.04 Å of its measured place."], "notes_on_the_results": {"notes": ["Relaxed BaZnOS: space group Cmcm, 8 atoms in the primitive cell, 21.09 Å³ per atom, 4.94 g/cm³", "Neighbours: Ba has 4 O at 2.94 Å and 4 S (2 at 3.32 and 2 at 3.35 Å) [1 more S at 3.99 Å]. Zn has 2 O at 2.02 Å (102° apart) and 2 S at 2.38 Å [ZnO₂S₂ tetrahedron, angles 102 to 116°]. O has 2 Zn at 2.02 Å (180° apart) and 4 Ba at 2.94 Å. S has 2 Zn at 2.38 Å (116° apart) and 4 Ba (2 at 3.32 and 2 at 3.35 Å). The shortest Ba–Zn distance is 3.39 Å.", "Formation energy: −1.872 eV per atom, from bcc Ba (space group Im-3m), hcp Zn (space group P6_3/mmc), O₂ molecules and orthorhombic S₈ (space group Fddd).", "Magnetism: no moments survive from a start with parallel spins.", "Band gap (BLYP): 2.12 eV, direct, at Γ."]}, "run_times": {"this_calculation": ["BLYP single point, 2 runs (8 atoms): 5 s (60 k-points, spin-polarised) and 11 s (216 k-points) on 4 vCPUs (Intel Xeon).", "BLYP relaxation (8 atoms, 60 k-points, 7 steps): 15 s on 4 vCPUs (Intel Xeon).", "BLYP single point with band energies, 2 runs (8 atoms, 72 k-points): 7 s (bands at 4 k-points) and 17 s (bands at 82 k-points) on 4 vCPUs (Intel Xeon).", "Together these used 3.7 vCPU-minutes."]}}